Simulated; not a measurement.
{"formula": "AuZrF6", "space_group": "P-1", "property": "band gap", "method": {"name": "HSE06, without phonons or spin–orbit coupling, but for the values that name the coupling", "program": "dft", "known_error": "We have no test on such magnets, and in our tests on 44 magnetic insulators of 3d metals HSE06 missed the measured gap by 0.7 eV on average."}, "notes": ["Whether the gap is direct is judged in the zone of the magnetic cell, which is twice as large as the crystal's primitive cell and folds its bands.", "That is with the moments along c, and is only an estimate, since a magnet's band edges may be other states in the two methods.", "The remaining notes are on the crystal's structure and ground state.", "r²SCAN+rVV10 can choose the wrong magnetic order, or give one to a crystal that really has none."], "caution": "The crystal's structure or ground state is in some doubt; see the notes after the results.", "structure": {"cell": {"a": 4.904, "b": 5.193, "c": 5.762, "alpha": 86.44, "beta": 69.09, "gamma": 60.68}, "sites": [["Au", "1a", 0, 0, 0], ["Zr", "1g", 0, 0.5, 0.5], ["F", "2i", 0.1185, 0.1524, 0.2634], ["F", "2i", 0.2139, 0.2046, 0.7209], ["F", "2i", 0.4286, 0.4757, 0.2849]], "relaxed_in": "r²SCAN+rVV10", "starting_structure": "a calculated one from the Alexandria database"}, "values": {"band_gap_eV": 3.2, "gap_type": "indirect", "least_direct_gap_eV": 3.26, "band_gap_with_spin_orbit_eV": 3.06, "sizes_of_the_largest_moments_within_atomic_spheres_μB": {"Au": 0.65}}, "ground_state": {"method": "r²SCAN+rVV10", "program": "dft", "energy_above_hull_meV_per_atom": 143, "band_gap_eV": 1.59, "band_gap_with_spin_orbit_eV": 1.45, "magnetic_order": "antiferromagnetic"}, "notes_on_the_results": {"notes": ["The gap with spin–orbit coupling is HSE06's, less the 0.14 eV that the coupling takes from the gap in r²SCAN+rVV10 on this structure.", "The remaining notes are on the crystal's structure and ground state.", "Learned potentials relaxed some other structures of this formula and put them higher, and DFT didn't calculate them, so one may still be lower."]}, "run_times": {"this_property": ["HSE06 single point with band energies (16 atoms, 40 k-points, bands at 7 k-points, spin-polarised): 50 s on 16 vCPUs (AMD EPYC)."]}}